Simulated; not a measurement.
{"step": "Co(NO)* → Co* + NO*", "face": "CoSi₂(110)", "about": "Part of a network of reactions for the thermal atomic layer deposition of CoSi2 on itself. The slab was cut from the crystal at rev-vdW-DF2's lattice (a = 5.349 Å), and is 7.6 Å thick, with its lowest 60% of atoms held and Co and Si outermost. In rev-vdW-DF2 its surface energy is 16% above that of the lowest face that was tried, (111), at chemical potentials midway between those of the film's equilibria with its two neighbouring solids. In rev-vdW-DF2's tests of this slab with Cl, CO and an adatom, a finer k-mesh than the energies' moved an energy of adsorption by up to 0.03 eV (1.8%), a wider cell (where the site was the same) by 0.02 eV (1.3%), and more held layers by 0.03 eV (1.8%), where the percentages are of those energies' mean size.", "method": "Plane-wave PAW DFT in our DFT code. rev-vdW-DF2 made the structures and vibrations, from starts that learned potentials proposed, and r²SCAN+rVV10, optB88-vdW and RPBE are single points on those structures. optB88-vdW is close kin to rev-vdW-DF2, so their agreement shows little, and RPBE has no dispersion, so it binds large fragments too weakly. A star marks what is adsorbed. Each fragment is alone in its cell on a clean face, where a film that grows is crowded and rough. Energies are electronic, with no zero-point energy unless they say so. The slab is Co30Si60, with its lowest 54 atoms held, in a cell of 1.21 nm² by 22.5 Å, with a dipole correction. Its k-mesh is 2×2 shifted for structures and 3×3 shifted for energies, which are extrapolated from a Gaussian smearing of 0.2 eV. Each energy had a search for lower electronic states. rev-vdW-DF2's also tested for a magnet, and the other methods have spin only where it found one. Wavenumbers are with the slab held still, so by the reduced mass the stretch of a bond to one of its atoms is too low, by up to about half where that atom is much the lighter. Reactants and products are each at their lowest found, and apart, from runs that aren't among those timed here. Atoms count as bonded within 1.22 times the sum of their covalent radii plus 0.1 Å, and hollows of different stacking aren't told apart.", "search": "The learned potential PET-MAD began 18 scans and 40 guesses with the bonds half made, and refined the lowest, which it also tried at 24 other places. Another learned potential climbed from 32 copies of the lowest tops. DFT tried 3 of the lowest paths, and a lower one may exist. Moves between sites and conformers are taken to be faster than the step. One calculator jumped between all these structures, which is the likely cause of any warning on its trajectory's energy.", "known_errors": ["Against 15 barriers of small molecules on Ru, Rh, Ir and NiAl, derived from measurements (three are those of functionals that match molecular beams, one of them RPBE), the mean absolute error was 0.41 eV (46% of the mean size) in rev-vdW-DF2, 0.50 (55%) in r²SCAN+rVV10, 0.35 (39%) in optB88-vdW and 0.16 (18%) in RPBE. On average rev-vdW-DF2 put the 7 from the gas 0.56 eV (77%) too low, the 5 splittings on the surface 0.29 eV (31%) too low and the 3 recombinations 0.28 eV (22%) too high. In rev-vdW-DF2, 29 differences between them of over 0.2 eV (0.87 on average) were 58% off, and 86% had the right sign. So rev-vdW-DF2 missed our pass mark (0.2 eV and 25%, with differences under 50% off and 85% right in sign). RPBE met it. Trends between faces are barely tested. No measured case had a halogen, a precursor or a large ligand, or was on Mo or a silicide.", "In all 26 whole reactions that were checked against tabulated enthalpies (of metal halides, carbonyls and RuO₄), all four methods put the way from the gaseous precursor to the film too far uphill, by a mean 1.6 to 1.9 eV a molecule (47% to 57% of the mean size). Their spread doesn't show this error, and how it's shared among the steps is unknown.", "A random 162 steps were searched again on PET-MAD alone, about three times as hard and from another seed. In rev-vdW-DF2 its top was over 0.1 eV lower (about 14% of a typical barrier) in 24, and that much higher in 11. Only 10 of the lower ones were converged saddles that lead to the products, and those were at most 0.5 eV lower.", "As a test of the program alone, VASP made r²SCAN+rVV10 single points on the same structures for 1099 steps of smaller fragments without spin. Its barriers differed from our DFT code's by a mean 0.004 eV (0.6% of their mean size), and by at most 0.03."], "outcome": "The top is a saddle that was converged on DFT's forces, with a negative curvature along its mode. DFT relaxations from its two sides gave the structures before and after it. Those could stop at 0.05 eV/Å, so either may be a shelf and no true minimum.", "top_above_the_reactants_eV": {"rev-vdW-DF2": 0.35, "r²SCAN+rVV10": 0.44, "optB88-vdW": 0.5, "RPBE": 0.16, "range": "0.34 eV, 94% of their mean size (0.15 eV without RPBE)"}, "reaction_energy_eV": {"rev-vdW-DF2": -0.5, "r²SCAN+rVV10": -0.44, "optB88-vdW": -0.41, "RPBE": -0.85, "range": "0.44 eV, 80% of their mean size (0.09 eV without RPBE)", "signs": "agree"}, "rates": {"about": "By transition-state theory, at kT/h over the highest in free energy of the top and the two sides, with no tunnelling, diffusion or count of equivalent paths. Where two fragments meet, a constant is per site, and is to be multiplied by both coverages. The adsorbate's atoms vibrate harmonically on a rigid slab, with imaginary modes and those under 50 cm⁻¹ raised to that, which understates the entropy of what is loosely bound.", "°C": [200, 300, 400], "forward": {"rev-vdW-DF2_zero_point_change_to_the_top_eV": 0.0, "rev-vdW-DF2_prefactor_over_the_top_at_300_°C_per_s": "3.6e+13", "log10_rate_constant_per_s": {"rev-vdW-DF2": [9.8, 10.5, 11.0], "r²SCAN+rVV10": [8.9, 9.7, 10.4], "optB88-vdW": [8.2, 9.2, 9.9], "RPBE": [11.9, 12.2, 12.5], "range": [3.7, 3.0, 2.6], "range_without_RPBE": [1.6, 1.3, 1.1]}}, "backward": {"rev-vdW-DF2_zero_point_change_to_the_top_eV": -0.04, "rev-vdW-DF2_prefactor_over_the_top_at_300_°C_per_s": "3.7e+12", "log10_rate_constant_per_s": {"rev-vdW-DF2": [3.9, 5.4, 6.5], "r²SCAN+rVV10": [3.6, 5.2, 6.3], "optB88-vdW": [3.2, 4.9, 6.1], "RPBE": [2.2, 4.1, 5.4], "range": [1.7, 1.3, 1.1], "range_without_RPBE": [0.7, 0.5, 0.4]}}}, "in_rev-vdW-DF2": {"apart": {"Co(NO)*": "Co to 4 Co and 6 Si; N to 1 Si; O to 1 Si", "Co*": "Co to 4 Co and 6 Si", "NO*": "N to 1 Co"}, "along_the_path": {"before": {"eV_against_the_top_on_the_structures_mesh": -0.06, "parting_Co1–N2_Å": 1.9, "bonded": "Co to 4 Co and 6 Si; N to 1 Co"}, "top": {"eV_against_the_top_on_the_structures_mesh": 0.0, "parting_Co1–N2_Å": 2.24, "bonded": "Co to 4 Co and 6 Si; N to 1 Co"}, "after": {"eV_against_the_top_on_the_structures_mesh": -0.64, "parting_Co1–N2_Å": 3.64, "bonded": "Co to 4 Co and 6 Si; N to 1 Co"}}, "at_the_top": {"bonds_to_the_slab_Å": {"Co1–Si(s)": [2.34, 2.4, 2.41, 2.42, 2.42, 2.46], "Co1–Co(s)": [2.52, 2.66, 2.66, 2.7], "N2–Co(s)": [1.75]}, "own_bonds_Å": {"Co1–N2": 2.24, "N2–O3": 1.18}, "bader_charge_e": -0.5, "bader_charges_e": {"Co1": -0.09, "N2": -0.05, "O3": -0.36}, "work_function_eV": {"clean": 5.09, "with_it": 5.17}, "d_band_centre_of_the_bonded_atoms_when_clean_eV": -1.32, "largest_move_of_a_slab_atom_Å": 0.18, "wavenumbers_cm-1": "181i 65 130 161 216 238 343 398 1643", "structure_Å": "Co1 0.00 0.00 0.02; N2 1.48 0.53 1.62; O3 1.27 0.45 2.78; Co(s) -0.70 1.72 -1.88; Co(s) 0.53 -1.78 -1.88; Si(s) 1.23 0.43 -1.92; Si(s) -1.40 -0.49 -1.94; Co(s) 2.38 0.84 0.15; Co(s) -2.55 -0.88 -0.01; Si(s) -2.01 1.35 0.07; Si(s) -0.73 -2.30 0.08; Si(s) 0.46 2.36 -0.03; Si(s) 1.84 -1.55 -0.03"}}, "run_times": ["a search for a fragment's poses with the learned potential PET-MAD (93 atoms): 952 s on 16 vCPUs (Intel Xeon).", "a search for a step's saddles with the learned potential PET-MAD (93 atoms): 1,374 s on 16 vCPUs (AMD EPYC).", "rev-vdW-DF2 search for a saddle and its ends in our DFT code, with the learned potential PET-MAD choosing the steps, 2 runs (93 atoms): 644 to 719 s each on 16 vCPUs (AMD EPYC, Intel Xeon).", "rev-vdW-DF2 relaxation of a slab in our DFT code (90 atoms): 25 s on 16 vCPUs (AMD EPYC).", "rev-vdW-DF2 single point on a slab in our DFT code, with a search for lower electronic states, 3 runs (90 to 93 atoms): 28 to 237 s each on 16 vCPUs (AMD EPYC).", "r²SCAN+rVV10 single point on a slab in our DFT code, with a search for lower electronic states, 2 runs (90 to 93 atoms): 131 to 234 s each on 16 vCPUs (AMD EPYC, Intel Xeon).", "optB88-vdW single point on a slab in our DFT code, with a search for lower electronic states, 2 runs (90 to 93 atoms): 36 to 46 s each on 16 vCPUs (AMD EPYC, Intel Xeon).", "RPBE single point on a slab in our DFT code, with a search for lower electronic states, 2 runs (90 to 93 atoms): 35 to 50 s each on 16 vCPUs (AMD EPYC, Intel Xeon).", "searches for saddles and their ends with a learned potential, and not DFT (93 atoms): 48 s on one shared H100.", "rev-vdW-DF2 force constants of an adsorbate by finite differences in our DFT code (93 atoms): 1,246 s on 16 vCPUs (Intel Xeon)."]}